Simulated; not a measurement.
{"material": "amorphous In₀.₈Ti₀.₂O₁.₆ on GaN", "family": "amorphous insulators on GaN and silicon carbide", "design": {"channel": "GaN", "host": "In", "guest": "Ti", "share": 0.2, "nitrogen": 0}, "what": "one periodic stack of partly crystallised In₀.₈Ti₀.₂O₁.₆ and GaN(0001), with two interfaces", "formula": "Ga120In36Ti9H18N120O81", "method": "Quenched from the melt with the learned potential PET-MAD, and partly relaxed in r²SCAN with the channel's inner planes held. The barriers use this stack's line-up, HSE06 edges for the channel, and dielectric-dependent PBE0 edges for the vibrating glass. The channel is two mirrored halves, whose backs are capped with hydrogen and face each other across a gap.", "check_against_measurements": {"summary": "Barriers for holes were compared with 18 photoemission values from three groups, mostly of simple oxides on GaN. A change of insulator within one group's values was 0.63 eV off, against 1.03 eV for predicting no change, but among the metal oxides alone it was hardly better than predicting no change. Barriers for electrons failed the same check (1.6 eV off, no better than no change), and oxynitrides, the interface's own dipole and the other properties are unchecked.", "properties": {"barrier for holes": {"bar": "missed, with an error in a change of 0.63 eV, where 0.5 was allowed and predicting no change gives 1.03", "least_change_taken_as_resolved": "0.65 eV"}}, "failed": {"barrier for electrons": "an error in a change of 1.63 eV, against a bar of 0.50 and 1.60 for predicting no change"}}, "known_limit": "Against 12 measured cases on GaN and SiC, ten of this method's conduction edges were within about 0.8 eV, as often high as low. MgO's was about 3 eV too low, and that of an oxide of Al and Ti 1.5 eV too high. So a change in the barrier for electrons between insulators was no better than predicting none.", "caveats": ["By our own rule, a cell is partly crystallised if its cations' strongest Bragg peak is over half a perfect crystal's. Glassy ones have 0.15 to 0.4 of it, and some lie between.", "The hybrid's gaps of these glasses can miss those of real films by about 2 eV either way. Silica's is 9.9 eV against a measured 8.9 (Afanas'ev and Stesmans, 2000), and MgO's barriers on GaN are 2.3 eV for holes and 0.1 for electrons, against a measured 1.2 and 2.8 (Supardan and colleagues, 2019)."], "quench_ps": 13.8, "partly_crystallised": true, "strongest_bragg_peak_of_the_cations": 0.519, "barriers_ev": {"electrons": -0.996, "holes": 1.01}, "r2scan_gap_at_one_k_point_ev": 1.737, "largest_force_left_ev_angstrom": 0.148, "structure_from_learned_potential": {"lattice_angstrom": [[9.567, 5.524, 0.0], [-9.567, 5.524, 0.0], [0.0, 0.0, 46.735]], "sites_fractional": [["Ga", 0.0017, 0.4989, 0.5999], ["Ga", 0.1659, 0.8312, 0.6024], ["Ga", 0.9995, 0.998, 0.6], ["Ga", 0.167, 0.3334, 0.6008], ["Ga", 0.3282, 0.6663, 0.5985], ["Ga", 0.3321, 0.1649, 0.6002], ["Ga", 0.4996, 0.4986, 0.5977], ["Ga", 0.667, 0.8335, 0.599], ["Ga", 0.5018, 0.0013, 0.6022], ["Ga", 0.6692, 0.333, 0.5995], ["Ga", 0.8333, 0.6645, 0.602], ["Ga", 0.8338, 0.1666, 0.6019], ["N", 0.1636, 0.6671, 0.586], ["N", 0.3324, 0.9973, 0.5875], ["N", 0.166, 0.1645, 0.5864], ["N", 0.3332, 0.5015, 0.5857], ["N", 0.4986, 0.8339, 0.5867], ["N", 0.5003, 0.3305, 0.5863], ["N", 0.6697, 0.6667, 0.5863], ["N", 0.8342, 0.0007, 0.5866], ["N", 0.6675, 0.1658, 0.5868], ["N", 0.8345, 0.5003, 0.5865], ["N", 0.9998, 0.8309, 0.5875], ["N", 0.9984, 0.3317, 0.5867], ["Ga", 0.1658, 0.667, 0.5447], ["Ga", 0.3332, 0.9992, 0.5456], ["Ga", 0.1666, 0.1665, 0.545], ["Ga", 0.3327, 0.5, 0.5445], ["Ga", 0.4998, 0.834, 0.545], ["Ga", 0.5, 0.3324, 0.5446], ["Ga", 0.6681, 0.667, 0.5448], ["Ga", 0.8339, 0.0008, 0.545], ["Ga", 0.6669, 0.1661, 0.5453], ["Ga", 0.8337, 0.5005, 0.545], ["Ga", 0.0002, 0.8327, 0.5455], ["Ga", 0.9995, 0.3328, 0.5452], ["N", 0.0, 0.5, 0.5311], ["N", 0.1667, 0.8333, 0.5311], ["N", 0.0, 0.0, 0.5311], ["N", 0.1667, 0.3333, 0.5311], ["N", 0.3333, 0.6667, 0.5311], ["N", 0.3333, 0.1667, 0.5311], ["N", 0.5, 0.5, 0.5311], ["N", 0.6667, 0.8333, 0.5311], ["N", 0.5, 0.0, 0.5311], ["N", 0.6667, 0.3333, 0.5311], ["N", 0.8333, 0.6667, 0.5311], ["N", 0.8333, 0.1667, 0.5311], ["Ga", 0.0, 0.5, 0.4892], ["Ga", 0.1667, 0.8333, 0.4892], ["Ga", 0.0, 0.0, 0.4892], ["Ga", 0.1667, 0.3333, 0.4892], ["Ga", 0.3333, 0.6667, 0.4892], ["Ga", 0.3333, 0.1667, 0.4892], ["Ga", 0.5, 0.5, 0.4892], ["Ga", 0.6667, 0.8333, 0.4892], ["Ga", 0.5, 0.0, 0.4892], ["Ga", 0.6667, 0.3333, 0.4892], ["Ga", 0.8333, 0.6667, 0.4892], ["Ga", 0.8333, 0.1667, 0.4892], ["N", 0.1667, 0.6667, 0.4755], ["N", 0.3333, 1.0, 0.4755], ["N", 0.1667, 0.1667, 0.4755], ["N", 0.3333, 0.5, 0.4755], ["N", 0.5, 0.8333, 0.4755], ["N", 0.5, 0.3333, 0.4755], ["N", 0.6667, 0.6667, 0.4755], ["N", 0.8333, 1.0, 0.4755], ["N", 0.6667, 0.1667, 0.4755], ["N", 0.8333, 0.5, 0.4755], ["N", 0.0, 0.8333, 0.4755], ["N", 1.0, 0.3333, 0.4755], ["Ga", 0.1667, 0.6667, 0.4336], ["Ga", 0.3333, 1.0, 0.4336], ["Ga", 0.1667, 0.1667, 0.4336], ["Ga", 0.3333, 0.5, 0.4336], ["Ga", 0.5, 0.8333, 0.4336], ["Ga", 0.5, 0.3333, 0.4336], ["Ga", 0.6667, 0.6667, 0.4336], ["Ga", 0.8333, 1.0, 0.4336], ["Ga", 0.6667, 0.1667, 0.4336], ["Ga", 0.8333, 0.5, 0.4336], ["Ga", 0.0, 0.8333, 0.4336], ["Ga", 1.0, 0.3333, 0.4336], ["N", 0.0, 0.5, 0.4199], ["N", 0.1667, 0.8333, 0.4199], ["N", 0.0, 0.0, 0.4199], ["N", 0.1667, 0.3333, 0.4199], ["N", 0.3333, 0.6667, 0.4199], ["N", 0.3333, 0.1667, 0.4199], ["N", 0.5, 0.5, 0.4199], ["N", 0.6667, 0.8333, 0.4199], ["N", 0.5, 0.0, 0.4199], ["N", 0.6667, 0.3333, 0.4199], ["N", 0.8333, 0.6667, 0.4199], ["N", 0.8333, 0.1667, 0.4199], ["Ga", 0.0, 0.5, 0.3781], ["Ga", 0.1667, 0.8333, 0.3781], ["Ga", 0.0, 0.0, 0.3781], ["Ga", 0.1667, 0.3333, 0.3781], ["Ga", 0.3333, 0.6667, 0.3781], ["Ga", 0.3333, 0.1667, 0.3781], ["Ga", 0.5, 0.5, 0.3781], ["Ga", 0.6667, 0.8333, 0.3781], ["Ga", 0.5, 0.0, 0.3781], ["Ga", 0.6667, 0.3333, 0.3781], ["Ga", 0.8333, 0.6667, 0.3781], ["Ga", 0.8333, 0.1667, 0.3781], ["N", 0.1667, 0.6667, 0.3644], ["N", 0.3333, 1.0, 0.3644], ["N", 0.1667, 0.1667, 0.3644], ["N", 0.3333, 0.5, 0.3644], ["N", 0.5, 0.8333, 0.3644], ["N", 0.5, 0.3333, 0.3644], ["N", 0.6667, 0.6667, 0.3644], ["N", 0.8333, 1.0, 0.3644], ["N", 0.6667, 0.1667, 0.3644], ["N", 0.8333, 0.5, 0.3644], ["N", 0.0, 0.8333, 0.3644], ["N", 1.0, 0.3333, 0.3644], ["H", 0.3333, 1.0, 0.3425], ["H", 0.1667, 0.1667, 0.3425], ["H", 0.3333, 0.5, 0.3425], ["H", 0.5, 0.8333, 0.3425], ["H", 0.6667, 0.6667, 0.3425], ["H", 0.6667, 0.1667, 0.3425], ["H", 0.8333, 0.5, 0.3425], ["H", 0.0, 0.8333, 0.3425], ["H", 1.0, 0.3333, 0.3425], ["Ga", 0.0008, 0.4964, 0.0016], ["Ga", 0.1615, 0.8267, 0.0004], ["Ga", 0.9986, 0.9993, 0.9993], ["Ga", 0.1625, 0.3315, 0.9982], ["Ga", 0.3333, 0.6693, 0.9998], ["Ga", 0.3349, 0.1653, 0.0003], ["Ga", 0.5021, 0.4984, 0.9997], ["Ga", 0.6652, 0.8296, 0.999], ["Ga", 0.5028, 0.9999, 0.002], ["Ga", 0.6668, 0.3318, 0.9999], ["Ga", 0.8338, 0.664, 0.999], ["Ga", 0.8302, 0.1648, 0.0011], ["N", 0.1664, 0.6643, 0.0144], ["N", 0.3306, 0.9953, 0.0137], ["N", 0.1678, 0.1678, 0.0126], ["N", 0.3317, 0.4984, 0.0123], ["N", 0.5009, 0.8315, 0.014], ["N", 0.4995, 0.3319, 0.0139], ["N", 0.6679, 0.6652, 0.0134], ["N", 0.8311, 0.9977, 0.0132], ["N", 0.6679, 0.1676, 0.0151], ["N", 0.8332, 0.4979, 0.0137], ["N", 0.997, 0.8322, 0.0138], ["N", 0.9991, 0.329, 0.0143], ["Ga", 0.1671, 0.6667, 0.0558], ["Ga", 0.3327, 0.9992, 0.0555], ["Ga", 0.1669, 0.1671, 0.0548], ["Ga", 0.333, 0.4995, 0.0546], ["Ga", 0.5004, 0.8328, 0.0556], ["Ga", 0.5001, 0.3333, 0.0554], ["Ga", 0.6672, 0.6668, 0.0551], ["Ga", 0.833, 0.9994, 0.0551], ["Ga", 0.6673, 0.1674, 0.0561], ["Ga", 0.833, 0.4999, 0.0553], ["Ga", 0.9992, 0.8331, 0.0553], ["Ga", 0.0004, 0.3326, 0.0557], ["N", 0.0, 0.5, 0.0693], ["N", 0.1667, 0.8333, 0.0693], ["N", 0.0, 0.0, 0.0693], ["N", 0.1667, 0.3333, 0.0693], ["N", 0.3333, 0.6667, 0.0693], ["N", 0.3333, 0.1667, 0.0693], ["N", 0.5, 0.5, 0.0693], ["N", 0.6667, 0.8333, 0.0693], ["N", 0.5, 0.0, 0.0693], ["N", 0.6667, 0.3333, 0.0693], ["N", 0.8333, 0.6667, 0.0693], ["N", 0.8333, 0.1667, 0.0693], ["Ga", 0.0, 0.5, 0.1111], ["Ga", 0.1667, 0.8333, 0.1111], ["Ga", 0.0, 0.0, 0.1111], ["Ga", 0.1667, 0.3333, 0.1111], ["Ga", 0.3333, 0.6667, 0.1111], ["Ga", 0.3333, 0.1667, 0.1111], ["Ga", 0.5, 0.5, 0.1111], ["Ga", 0.6667, 0.8333, 0.1111], ["Ga", 0.5, 0.0, 0.1111], ["Ga", 0.6667, 0.3333, 0.1111], ["Ga", 0.8333, 0.6667, 0.1111], ["Ga", 0.8333, 0.1667, 0.1111], ["N", 0.1667, 0.6667, 0.1248], ["N", 0.3333, 1.0, 0.1248], ["N", 0.1667, 0.1667, 0.1248], ["N", 0.3333, 0.5, 0.1248], ["N", 0.5, 0.8333, 0.1248], ["N", 0.5, 0.3333, 0.1248], ["N", 0.6667, 0.6667, 0.1248], ["N", 0.8333, 1.0, 0.1248], ["N", 0.6667, 0.1667, 0.1248], ["N", 0.8333, 0.5, 0.1248], ["N", 0.0, 0.8333, 0.1248], ["N", 1.0, 0.3333, 0.1248], ["Ga", 0.1667, 0.6667, 0.1667], ["Ga", 0.3333, 1.0, 0.1667], ["Ga", 0.1667, 0.1667, 0.1667], ["Ga", 0.3333, 0.5, 0.1667], ["Ga", 0.5, 0.8333, 0.1667], ["Ga", 0.5, 0.3333, 0.1667], ["Ga", 0.6667, 0.6667, 0.1667], ["Ga", 0.8333, 1.0, 0.1667], ["Ga", 0.6667, 0.1667, 0.1667], ["Ga", 0.8333, 0.5, 0.1667], ["Ga", 0.0, 0.8333, 0.1667], ["Ga", 1.0, 0.3333, 0.1667], ["N", 0.0, 0.5, 0.1804], ["N", 0.1667, 0.8333, 0.1804], ["N", 0.0, 0.0, 0.1804], ["N", 0.1667, 0.3333, 0.1804], ["N", 0.3333, 0.6667, 0.1804], ["N", 0.3333, 0.1667, 0.1804], ["N", 0.5, 0.5, 0.1804], ["N", 0.6667, 0.8333, 0.1804], ["N", 0.5, 0.0, 0.1804], ["N", 0.6667, 0.3333, 0.1804], ["N", 0.8333, 0.6667, 0.1804], ["N", 0.8333, 0.1667, 0.1804], ["Ga", 0.0, 0.5, 0.2223], ["Ga", 0.1667, 0.8333, 0.2223], ["Ga", 0.0, 0.0, 0.2223], ["Ga", 0.1667, 0.3333, 0.2223], ["Ga", 0.3333, 0.6667, 0.2223], ["Ga", 0.3333, 0.1667, 0.2223], ["Ga", 0.5, 0.5, 0.2223], ["Ga", 0.6667, 0.8333, 0.2223], ["Ga", 0.5, 0.0, 0.2223], ["Ga", 0.6667, 0.3333, 0.2223], ["Ga", 0.8333, 0.6667, 0.2223], ["Ga", 0.8333, 0.1667, 0.2223], ["N", 0.1667, 0.6667, 0.236], ["N", 0.3333, 1.0, 0.236], ["N", 0.1667, 0.1667, 0.236], ["N", 0.3333, 0.5, 0.236], ["N", 0.5, 0.8333, 0.236], ["N", 0.5, 0.3333, 0.236], ["N", 0.6667, 0.6667, 0.236], ["N", 0.8333, 1.0, 0.236], ["N", 0.6667, 0.1667, 0.236], ["N", 0.8333, 0.5, 0.236], ["N", 0.0, 0.8333, 0.236], ["N", 1.0, 0.3333, 0.236], ["H", 0.3333, 1.0, 0.2578], ["H", 0.1667, 0.1667, 0.2578], ["H", 0.3333, 0.5, 0.2578], ["H", 0.5, 0.8333, 0.2578], ["H", 0.6667, 0.6667, 0.2578], ["H", 0.6667, 0.1667, 0.2578], ["H", 0.8333, 0.5, 0.2578], ["H", 0.0, 0.8333, 0.2578], ["H", 1.0, 0.3333, 0.2578], ["O", 0.1518, 0.5139, 0.7928], ["Ti", 0.3108, 0.4645, 0.7131], ["O", 0.6412, 0.7501, 0.8529], ["O", 0.6268, 0.5135, 0.8095], ["O", 0.6677, 0.5291, 0.8978], ["In", 0.7131, 0.3677, 0.8846], ["O", 0.7628, 0.2687, 0.8021], ["In", 0.9765, 0.6193, 0.9372], ["O", 0.8819, 0.041, 0.8577], ["O", 0.9737, 0.2038, 0.9103], ["In", 0.819, 0.9831, 0.6638], ["O", 0.1048, 0.6645, 0.7478], ["O", 0.8232, 0.6381, 0.9595], ["O", 0.7191, 0.3802, 0.7531], ["In", 0.7906, 0.4653, 0.8078], ["In", 0.9161, 0.5124, 0.7252], ["In", 0.9548, 0.2554, 0.8671], ["O", 0.3618, 0.9518, 0.9213], ["O", 0.9654, 0.8381, 0.8445], ["In", 0.1827, 0.1266, 0.7238], ["O", 0.7503, 0.2046, 0.8617], ["O", 0.8279, 0.8315, 0.6913], ["Ti", 0.7618, 0.2358, 0.7625], ["Ti", 0.9625, 0.3196, 0.938], ["O", 0.6578, 0.999, 0.8168], ["O", 0.3331, 0.1689, 0.64], ["In", 0.4032, 0.0295, 0.7667], ["Ti", 0.1869, 0.6506, 0.6698], ["In", 0.6781, 0.6579, 0.9338], ["O", 0.9933, 0.9879, 0.6401], ["In", 0.4822, 0.658, 0.6543], ["O", 0.8891, 0.4002, 0.9125], ["Ti", 0.6027, 0.1427, 0.8314], ["O", 0.0372, 0.2549, 0.8176], ["In", 0.4765, 0.5019, 0.7795], ["O", 0.6878, 0.3502, 0.6395], ["O", 0.0626, 0.6895, 0.8983], ["O", 0.5086, 0.0217, 0.6412], ["O", 0.8704, 0.5057, 0.8516], ["O", 0.0135, 0.6416, 0.6854], ["O", 0.4142, 0.8424, 0.7609], ["O", 0.653, 0.8227, 0.7413], ["O", 0.8265, 0.3685, 0.6887], ["O", 0.7872, 0.8588, 0.7939], ["O", 0.9213, 0.6762, 0.7992], ["O", 0.4996, 0.482, 0.737], ["In", 0.5279, 0.564, 0.8748], ["In", 0.3917, 0.2603, 0.8276], ["In", 0.5888, 0.8407, 0.7846], ["O", 0.1912, 0.3154, 0.7375], ["Ti", 0.2442, 0.659, 0.7664], ["O", 0.3134, 0.6676, 0.6383], ["In", 0.5538, 0.3197, 0.7244], ["O", 0.8206, 0.1494, 0.6411], ["In", 0.0043, 0.7915, 0.7612], ["O", 0.2064, 0.5215, 0.6892], ["O", 0.1492, 0.3501, 0.9574], ["O", 0.3619, 0.4087, 0.8538], ["O", 0.8511, 0.6578, 0.7339], ["O", 0.3282, 0.8117, 0.6894], ["O", 0.4327, 0.6458, 0.7983], ["O", 0.996, 0.1174, 0.6953], ["In", 0.6524, 0.943, 0.865], ["In", 0.8746, 0.0573, 0.8106], ["O", 0.2603, 0.0637, 0.8458], ["O", 0.1729, 0.0049, 0.6869], ["In", 0.3367, 0.5056, 0.9422], ["O", 0.0026, 0.4807, 0.9625], ["O", 0.8482, 0.6519, 0.6417], ["O", 0.3275, 0.3252, 0.6909], ["O", 0.6376, 0.299, 0.9615], ["In", 0.5011, 0.8445, 0.7165], ["O", 0.6649, 0.8263, 0.9592], ["In", 0.1531, 0.1792, 0.662], ["O", 0.6534, 0.96, 0.9089], ["In", 0.6801, 0.1676, 0.6692], ["O", 0.5091, 0.1806, 0.6876], ["O", 0.5057, 0.5041, 0.9603], ["O", 0.4755, 0.1387, 0.8043], ["Ti", 0.052, 0.5947, 0.8659], ["O", 0.578, 0.2904, 0.8475], ["O", 0.6056, 0.0967, 0.7471], ["In", 0.5011, 0.3451, 0.6618], ["O", 0.6847, 0.0048, 0.6951], ["O", 0.4871, 0.9916, 0.8556], ["O", 0.8433, 0.1737, 0.9608], ["O", 0.018, 0.9792, 0.7482], ["O", 0.3024, 0.3353, 0.7974], ["O", 0.1276, 0.8002, 0.9617], ["In", 0.7754, 0.7196, 0.8242], ["O", 0.8671, 0.1226, 0.7666], ["In", 0.6788, 0.6549, 0.7146], ["In", 0.9829, 0.9462, 0.8801], ["O", 0.6565, 0.4783, 0.6911], ["O", 0.1738, 0.72, 0.8422], ["O", 0.3689, 0.1633, 0.7422], ["O", 0.0063, 0.5096, 0.6398], ["Ti", 0.8567, 0.4944, 0.6598], ["O", 0.339, 0.6806, 0.9601], ["O", 0.3112, 0.5843, 0.7422], ["O", 0.5044, 0.5015, 0.6369], ["In", 0.9944, 0.8226, 0.6688], ["O", 0.3423, 0.1447, 0.9605], ["O", 0.5296, 0.2133, 0.9058], ["O", 0.1729, 0.038, 0.9], ["O", 0.8455, 0.8422, 0.9126], ["O", 0.4882, 0.6504, 0.6975], ["O", 0.1685, 0.8254, 0.6424], ["In", 0.24, 0.4569, 0.8267], ["O", 0.4719, 0.6378, 0.9114], ["O", 0.9387, 0.3582, 0.7461], ["O", 0.2, 0.8969, 0.7824], ["O", 0.173, 0.3384, 0.6386], ["O", 0.6585, 0.8264, 0.6382], ["O", 0.5312, 0.0167, 0.9632], ["In", 0.4768, 0.8481, 0.934], ["In", 0.1617, 0.9767, 0.9408], ["In", 0.832, 0.9988, 0.9353], ["O", 0.006, 0.0112, 0.9601], ["In", 0.8533, 0.9964, 0.7289], ["O", 0.1153, 0.4605, 0.8632], ["In", 0.3597, 0.04, 0.8823], ["In", 0.072, 0.3151, 0.7718], ["Ti", 0.5022, 0.1523, 0.9431], ["In", 0.3397, 0.9954, 0.6662], ["In", 0.1456, 0.8717, 0.8243]]}, "structure_after_r2scan": {"lattice_angstrom": [[9.567, 5.524, 0.0], [-9.567, 5.524, 0.0], [0.0, 0.0, 46.735]], "sites_fractional": [["Ga", 0.004, 0.5008, 0.5991], ["Ga", 0.1677, 0.8334, 0.6018], ["Ga", 0.001, 0.0001, 0.6003], ["Ga", 0.1683, 0.3345, 0.6012], ["Ga", 0.3299, 0.6675, 0.5985], ["Ga", 0.3337, 0.1667, 0.5998], ["Ga", 0.501, 0.5005, 0.5974], ["Ga", 0.6696, 0.836, 0.5995], ["Ga", 0.5035, 0.0032, 0.6015], ["Ga", 0.6714, 0.3348, 0.5989], ["Ga", 0.8354, 0.6664, 0.6012], ["Ga", 0.8357, 0.1673, 0.6019], ["N", 0.1661, 0.6693, 0.5859], ["N", 0.3342, 0.9994, 0.5873], ["N", 0.1674, 0.1662, 0.5866], ["N", 0.3338, 0.5021, 0.5858], ["N", 0.5007, 0.835, 0.5869], ["N", 0.5023, 0.3325, 0.5863], ["N", 0.6712, 0.6689, 0.5863], ["N", 0.836, 0.002, 0.5867], ["N", 0.6701, 0.1676, 0.5867], ["N", 0.8368, 0.5021, 0.5862], ["N", 0.0016, 0.8335, 0.5874], ["N", 0.0005, 0.333, 0.5868], ["Ga", 0.1663, 0.6675, 0.5445], ["Ga", 0.3334, 0.9995, 0.5454], ["Ga", 0.1666, 0.1667, 0.545], ["Ga", 0.3325, 0.4999, 0.5445], ["Ga", 0.5002, 0.8341, 0.545], ["Ga", 0.5002, 0.3326, 0.5445], ["Ga", 0.6683, 0.6676, 0.5447], ["Ga", 0.8341, 0.0009, 0.545], ["Ga", 0.6673, 0.1664, 0.5451], ["Ga", 0.834, 0.5008, 0.5447], ["Ga", 0.0004, 0.8333, 0.5454], ["Ga", 0.9998, 0.3327, 0.5452], ["N", 0.0, 0.5, 0.5311], ["N", 0.1667, 0.8333, 0.5311], ["N", 0.0, 0.0, 0.5311], ["N", 0.1667, 0.3333, 0.5311], ["N", 0.3333, 0.6667, 0.5311], ["N", 0.3333, 0.1667, 0.5311], ["N", 0.5, 0.5, 0.5311], ["N", 0.6667, 0.8333, 0.5311], ["N", 0.5, 0.0, 0.5311], ["N", 0.6667, 0.3333, 0.5311], ["N", 0.8333, 0.6667, 0.5311], ["N", 0.8333, 0.1667, 0.5311], ["Ga", 0.0, 0.5, 0.4892], ["Ga", 0.1667, 0.8333, 0.4892], ["Ga", 0.0, 0.0, 0.4892], ["Ga", 0.1667, 0.3333, 0.4892], ["Ga", 0.3333, 0.6667, 0.4892], ["Ga", 0.3333, 0.1667, 0.4892], ["Ga", 0.5, 0.5, 0.4892], ["Ga", 0.6667, 0.8333, 0.4892], ["Ga", 0.5, 0.0, 0.4892], ["Ga", 0.6667, 0.3333, 0.4892], ["Ga", 0.8333, 0.6667, 0.4892], ["Ga", 0.8333, 0.1667, 0.4892], ["N", 0.1667, 0.6667, 0.4755], ["N", 0.3333, 1.0, 0.4755], ["N", 0.1667, 0.1667, 0.4755], ["N", 0.3333, 0.5, 0.4755], ["N", 0.5, 0.8333, 0.4755], ["N", 0.5, 0.3333, 0.4755], ["N", 0.6667, 0.6667, 0.4755], ["N", 0.8333, 1.0, 0.4755], ["N", 0.6667, 0.1667, 0.4755], ["N", 0.8333, 0.5, 0.4755], ["N", 0.0, 0.8333, 0.4755], ["N", 1.0, 0.3333, 0.4755], ["Ga", 0.1667, 0.6667, 0.4336], ["Ga", 0.3333, 1.0, 0.4336], ["Ga", 0.1667, 0.1667, 0.4336], ["Ga", 0.3333, 0.5, 0.4336], ["Ga", 0.5, 0.8333, 0.4336], ["Ga", 0.5, 0.3333, 0.4336], ["Ga", 0.6667, 0.6667, 0.4336], ["Ga", 0.8333, 1.0, 0.4336], ["Ga", 0.6667, 0.1667, 0.4336], ["Ga", 0.8333, 0.5, 0.4336], ["Ga", 0.0, 0.8333, 0.4336], ["Ga", 1.0, 0.3333, 0.4336], ["N", 0.0, 0.5, 0.4199], ["N", 0.1667, 0.8333, 0.4199], ["N", 0.0, 0.0, 0.4199], ["N", 0.1667, 0.3333, 0.4199], ["N", 0.3333, 0.6667, 0.4199], ["N", 0.3333, 0.1667, 0.4199], ["N", 0.5, 0.5, 0.4199], ["N", 0.6667, 0.8333, 0.4199], ["N", 0.5, 0.0, 0.4199], ["N", 0.6667, 0.3333, 0.4199], ["N", 0.8333, 0.6667, 0.4199], ["N", 0.8333, 0.1667, 0.4199], ["Ga", 0.0, 0.5, 0.3781], ["Ga", 0.1667, 0.8333, 0.3781], ["Ga", 0.0, 0.0, 0.3781], ["Ga", 0.1667, 0.3333, 0.3781], ["Ga", 0.3333, 0.6667, 0.3781], ["Ga", 0.3333, 0.1667, 0.3781], ["Ga", 0.5, 0.5, 0.3781], ["Ga", 0.6667, 0.8333, 0.3781], ["Ga", 0.5, 0.0, 0.3781], ["Ga", 0.6667, 0.3333, 0.3781], ["Ga", 0.8333, 0.6667, 0.3781], ["Ga", 0.8333, 0.1667, 0.3781], ["N", 0.1667, 0.6667, 0.3644], ["N", 0.3333, 1.0, 0.3644], ["N", 0.1667, 0.1667, 0.3644], ["N", 0.3333, 0.5, 0.3644], ["N", 0.5, 0.8333, 0.3644], ["N", 0.5, 0.3333, 0.3644], ["N", 0.6667, 0.6667, 0.3644], ["N", 0.8333, 1.0, 0.3644], ["N", 0.6667, 0.1667, 0.3644], ["N", 0.8333, 0.5, 0.3644], ["N", 0.0, 0.8333, 0.3644], ["N", 1.0, 0.3333, 0.3644], ["H", 0.3333, 1.0, 0.3425], ["H", 0.1667, 0.1667, 0.3425], ["H", 0.3333, 0.5, 0.3425], ["H", 0.5, 0.8333, 0.3425], ["H", 0.6667, 0.6667, 0.3425], ["H", 0.6667, 0.1667, 0.3425], ["H", 0.8333, 0.5, 0.3425], ["H", 0.0, 0.8333, 0.3425], ["H", 1.0, 0.3333, 0.3425], ["Ga", 0.001, 0.4976, 0.0031], ["Ga", 0.1609, 0.828, 0.0009], ["Ga", 0.999, 0.9997, 0.9985], ["Ga", 0.163, 0.3337, 0.9988], ["Ga", 0.3329, 0.6712, 0.0001], ["Ga", 0.3331, 0.1651, 0.9996], ["Ga", 0.5003, 0.4996, 0.9998], ["Ga", 0.6649, 0.8317, 0.9994], ["Ga", 0.5017, 0.0015, 0.0015], ["Ga", 0.6649, 0.332, 0.9995], ["Ga", 0.832, 0.6657, 0.0004], ["Ga", 0.8306, 0.1659, 0.0015], ["N", 0.1667, 0.666, 0.0149], ["N", 0.3304, 0.997, 0.0136], ["N", 0.1671, 0.1685, 0.0123], ["N", 0.3313, 0.5004, 0.0126], ["N", 0.5009, 0.8341, 0.014], ["N", 0.498, 0.3323, 0.0135], ["N", 0.6655, 0.6662, 0.0137], ["N", 0.8322, 0.9989, 0.0131], ["N", 0.6674, 0.1686, 0.0148], ["N", 0.8317, 0.4981, 0.0138], ["N", 0.9966, 0.8338, 0.0141], ["N", 0.999, 0.3294, 0.0148], ["Ga", 0.1674, 0.6672, 0.0561], ["Ga", 0.3328, 0.9996, 0.0554], ["Ga", 0.1667, 0.1671, 0.0547], ["Ga", 0.3328, 0.4998, 0.0549], ["Ga", 0.5004, 0.8334, 0.0556], ["Ga", 0.4997, 0.3332, 0.0552], ["Ga", 0.6666, 0.6668, 0.0554], ["Ga", 0.8334, 0.9994, 0.0551], ["Ga", 0.667, 0.1674, 0.056], ["Ga", 0.8324, 0.4996, 0.0556], ["Ga", 0.9993, 0.8336, 0.0555], ["Ga", 0.0003, 0.3324, 0.0561], ["N", 0.0, 0.5, 0.0693], ["N", 0.1667, 0.8333, 0.0693], ["N", 0.0, 0.0, 0.0693], ["N", 0.1667, 0.3333, 0.0693], ["N", 0.3333, 0.6667, 0.0693], ["N", 0.3333, 0.1667, 0.0693], ["N", 0.5, 0.5, 0.0693], ["N", 0.6667, 0.8333, 0.0693], ["N", 0.5, 0.0, 0.0693], ["N", 0.6667, 0.3333, 0.0693], ["N", 0.8333, 0.6667, 0.0693], ["N", 0.8333, 0.1667, 0.0693], ["Ga", 0.0, 0.5, 0.1111], ["Ga", 0.1667, 0.8333, 0.1111], ["Ga", 0.0, 0.0, 0.1111], ["Ga", 0.1667, 0.3333, 0.1111], ["Ga", 0.3333, 0.6667, 0.1111], ["Ga", 0.3333, 0.1667, 0.1111], ["Ga", 0.5, 0.5, 0.1111], ["Ga", 0.6667, 0.8333, 0.1111], ["Ga", 0.5, 0.0, 0.1111], ["Ga", 0.6667, 0.3333, 0.1111], ["Ga", 0.8333, 0.6667, 0.1111], ["Ga", 0.8333, 0.1667, 0.1111], ["N", 0.1667, 0.6667, 0.1248], ["N", 0.3333, 1.0, 0.1248], ["N", 0.1667, 0.1667, 0.1248], ["N", 0.3333, 0.5, 0.1248], ["N", 0.5, 0.8333, 0.1248], ["N", 0.5, 0.3333, 0.1248], ["N", 0.6667, 0.6667, 0.1248], ["N", 0.8333, 1.0, 0.1248], ["N", 0.6667, 0.1667, 0.1248], ["N", 0.8333, 0.5, 0.1248], ["N", 0.0, 0.8333, 0.1248], ["N", 1.0, 0.3333, 0.1248], ["Ga", 0.1667, 0.6667, 0.1667], ["Ga", 0.3333, 1.0, 0.1667], ["Ga", 0.1667, 0.1667, 0.1667], ["Ga", 0.3333, 0.5, 0.1667], ["Ga", 0.5, 0.8333, 0.1667], ["Ga", 0.5, 0.3333, 0.1667], ["Ga", 0.6667, 0.6667, 0.1667], ["Ga", 0.8333, 1.0, 0.1667], ["Ga", 0.6667, 0.1667, 0.1667], ["Ga", 0.8333, 0.5, 0.1667], ["Ga", 0.0, 0.8333, 0.1667], ["Ga", 1.0, 0.3333, 0.1667], ["N", 0.0, 0.5, 0.1804], ["N", 0.1667, 0.8333, 0.1804], ["N", 0.0, 0.0, 0.1804], ["N", 0.1667, 0.3333, 0.1804], ["N", 0.3333, 0.6667, 0.1804], ["N", 0.3333, 0.1667, 0.1804], ["N", 0.5, 0.5, 0.1804], ["N", 0.6667, 0.8333, 0.1804], ["N", 0.5, 0.0, 0.1804], ["N", 0.6667, 0.3333, 0.1804], ["N", 0.8333, 0.6667, 0.1804], ["N", 0.8333, 0.1667, 0.1804], ["Ga", 0.0, 0.5, 0.2223], ["Ga", 0.1667, 0.8333, 0.2223], ["Ga", 0.0, 0.0, 0.2223], ["Ga", 0.1667, 0.3333, 0.2223], ["Ga", 0.3333, 0.6667, 0.2223], ["Ga", 0.3333, 0.1667, 0.2223], ["Ga", 0.5, 0.5, 0.2223], ["Ga", 0.6667, 0.8333, 0.2223], ["Ga", 0.5, 0.0, 0.2223], ["Ga", 0.6667, 0.3333, 0.2223], ["Ga", 0.8333, 0.6667, 0.2223], ["Ga", 0.8333, 0.1667, 0.2223], ["N", 0.1667, 0.6667, 0.236], ["N", 0.3333, 1.0, 0.236], ["N", 0.1667, 0.1667, 0.236], ["N", 0.3333, 0.5, 0.236], ["N", 0.5, 0.8333, 0.236], ["N", 0.5, 0.3333, 0.236], ["N", 0.6667, 0.6667, 0.236], ["N", 0.8333, 1.0, 0.236], ["N", 0.6667, 0.1667, 0.236], ["N", 0.8333, 0.5, 0.236], ["N", 0.0, 0.8333, 0.236], ["N", 1.0, 0.3333, 0.236], ["H", 0.3333, 1.0, 0.2578], ["H", 0.1667, 0.1667, 0.2578], ["H", 0.3333, 0.5, 0.2578], ["H", 0.5, 0.8333, 0.2578], ["H", 0.6667, 0.6667, 0.2578], ["H", 0.6667, 0.1667, 0.2578], ["H", 0.8333, 0.5, 0.2578], ["H", 0.0, 0.8333, 0.2578], ["H", 1.0, 0.3333, 0.2578], ["O", 0.1664, 0.5401, 0.7956], ["Ti", 0.3168, 0.4689, 0.7131], ["O", 0.656, 0.7727, 0.8531], ["O", 0.6226, 0.539, 0.8073], ["O", 0.6623, 0.538, 0.8998], ["In", 0.7116, 0.3815, 0.887], ["O", 0.7872, 0.3092, 0.8034], ["In", 0.962, 0.6131, 0.94], ["O", 0.8786, 0.0657, 0.8619], ["O", 0.9855, 0.229, 0.9104], ["In", 0.8237, 0.9885, 0.666], ["O", 0.1098, 0.6672, 0.7472], ["O", 0.8148, 0.6412, 0.9611], ["O", 0.7155, 0.3517, 0.7468], ["In", 0.7847, 0.4854, 0.8164], ["In", 0.9188, 0.5114, 0.7241], ["In", 0.9625, 0.2869, 0.8683], ["O", 0.3576, 0.9541, 0.9199], ["O", 0.9748, 0.9197, 0.8353], ["In", 0.1895, 0.1259, 0.7242], ["O", 0.7585, 0.2397, 0.8627], ["O", 0.8361, 0.832, 0.691], ["Ti", 0.7876, 0.2572, 0.766], ["Ti", 0.963, 0.3257, 0.9396], ["O", 0.6842, 0.0363, 0.8196], ["O", 0.3366, 0.1735, 0.6398], ["In", 0.4186, 0.0399, 0.7682], ["Ti", 0.1911, 0.6531, 0.6693], ["In", 0.6747, 0.6653, 0.9353], ["O", 0.9965, 0.9934, 0.6406], ["In", 0.4887, 0.6626, 0.6543], ["O", 0.8827, 0.4101, 0.9154], ["Ti", 0.6208, 0.1656, 0.8314], ["O", 0.0473, 0.2802, 0.8256], ["In", 0.4747, 0.5456, 0.7781], ["O", 0.6928, 0.3547, 0.639], ["O", 0.0604, 0.711, 0.9037], ["O", 0.5118, 0.0275, 0.6404], ["O", 0.8839, 0.5498, 0.857], ["O", 0.0168, 0.6454, 0.685], ["O", 0.409, 0.8527, 0.7526], ["O", 0.6672, 0.8359, 0.7394], ["O", 0.8353, 0.3744, 0.6874], ["O", 0.7918, 0.8903, 0.7912], ["O", 0.9241, 0.6932, 0.8027], ["O", 0.5053, 0.4937, 0.7376], ["In", 0.5397, 0.5893, 0.8753], ["In", 0.4151, 0.3002, 0.8259], ["In", 0.6087, 0.8946, 0.7813], ["O", 0.2011, 0.3154, 0.7369], ["Ti", 0.2562, 0.6763, 0.7665], ["O", 0.3159, 0.6661, 0.6384], ["In", 0.549, 0.33, 0.7232], ["O", 0.8251, 0.1513, 0.6411], ["In", 0.0139, 0.7847, 0.7622], ["O", 0.2107, 0.5269, 0.6905], ["O", 0.1486, 0.3532, 0.9583], ["O", 0.3756, 0.4367, 0.8536], ["O", 0.8481, 0.649, 0.7369], ["O", 0.3301, 0.8148, 0.6875], ["O", 0.4483, 0.7033, 0.7953], ["O", 0.9993, 0.1172, 0.6979], ["In", 0.6568, 0.9618, 0.8658], ["In", 0.9024, 0.0754, 0.8148], ["O", 0.2797, 0.1048, 0.8439], ["O", 0.1787, 0.0105, 0.6868], ["In", 0.3323, 0.5095, 0.9418], ["O", 0.0046, 0.4837, 0.9642], ["O", 0.8537, 0.6552, 0.6408], ["O", 0.3376, 0.3334, 0.6911], ["O", 0.6327, 0.2995, 0.961], ["In", 0.5082, 0.8501, 0.7136], ["O", 0.6653, 0.8317, 0.9595], ["In", 0.1586, 0.1819, 0.6627], ["O", 0.6539, 0.9721, 0.9098], ["In", 0.6835, 0.1748, 0.6679], ["O", 0.5124, 0.1865, 0.6871], ["O", 0.5002, 0.5082, 0.9603], ["O", 0.4925, 0.1662, 0.8043], ["Ti", 0.0653, 0.6386, 0.87], ["O", 0.6075, 0.3376, 0.8449], ["O", 0.6343, 0.0792, 0.7609], ["In", 0.5082, 0.3504, 0.6608], ["O", 0.6829, 0.0154, 0.6941], ["O", 0.4997, 0.0175, 0.8552], ["O", 0.8442, 0.1743, 0.9612], ["O", 0.0337, 0.9754, 0.75], ["O", 0.3054, 0.3707, 0.797], ["O", 0.1229, 0.7971, 0.9626], ["In", 0.7754, 0.7476, 0.8202], ["O", 0.9096, 0.1517, 0.7706], ["In", 0.6881, 0.6637, 0.7152], ["In", 0.9738, 0.9576, 0.8788], ["O", 0.6595, 0.4864, 0.6908], ["O", 0.1889, 0.8003, 0.8533], ["O", 0.3768, 0.1633, 0.7425], ["O", 0.013, 0.515, 0.6391], ["Ti", 0.8643, 0.5008, 0.6587], ["O", 0.3389, 0.684, 0.9605], ["O", 0.3104, 0.5753, 0.7454], ["O", 0.5055, 0.5043, 0.6366], ["In", 0.9997, 0.8272, 0.6679], ["O", 0.3359, 0.1403, 0.9597], ["O", 0.5213, 0.2166, 0.9045], ["O", 0.1633, 0.0321, 0.8979], ["O", 0.8381, 0.8463, 0.9111], ["O", 0.4907, 0.6552, 0.6978], ["O", 0.1715, 0.8303, 0.6419], ["In", 0.2375, 0.475, 0.8306], ["O", 0.4676, 0.65, 0.9116], ["O", 0.9599, 0.3775, 0.7484], ["O", 0.2177, 0.8864, 0.7842], ["O", 0.1721, 0.3381, 0.6392], ["O", 0.6649, 0.832, 0.6389], ["O", 0.5235, 0.0176, 0.9626], ["In", 0.4732, 0.8511, 0.9337], ["In", 0.1592, 0.9655, 0.9385], ["In", 0.8322, 0.0031, 0.9355], ["O", 0.0045, 0.0064, 0.9591], ["In", 0.8725, 0.0072, 0.7341], ["O", 0.1248, 0.5029, 0.8659], ["In", 0.3481, 0.0353, 0.88], ["In", 0.1056, 0.3453, 0.7726], ["Ti", 0.4967, 0.1542, 0.942], ["In", 0.344, 0.0007, 0.6654], ["In", 0.1537, 0.9141, 0.8232]]}, "definitions": "The barrier for holes is the channel's valence edge less the insulator's, and that for electrons is the insulator's conduction edge less the channel's. By our own rule, the glass's valence edge passes over one filled level for every 20 anions, which in oxides usually puts it 0.2 to 0.7 eV under the highest, and with nitrogen can put it further. Its conduction edge passes over up to as many empty levels that are spread over fewer than ten atoms.", "run_times": ["r²SCAN and HSE06 on the channel's crystal (4 atoms): 11 s on 16 vCPUs (Intel Xeon).", "melt, quench and vibrations of the glass with PET-MAD, 6 runs (117 atoms): 2,919 to 3,316 s each on 4 vCPUs (AMD EPYC).", "r²SCAN relaxation of the glass in the DFT code, 6 runs (117 atoms): 172 to 987 s each on 16 vCPUs (AMD EPYC, Intel Xeon).", "levels of the glass in the DFT code, once with HSE06 and twice with dielectric-dependent PBE0, 6 runs (117 atoms): 412 to 1,124 s each on 16 vCPUs (AMD EPYC, Intel Xeon).", "melt and quench of the insulator on the channel with PET-MAD, 10 runs (294 atoms): 787 to 2,354 s each on 16 vCPUs (AMD EPYC, Intel Xeon).", "r²SCAN relaxation of the stack in the DFT code, 10 runs (384 atoms): 371 to 877 s each on 16 vCPUs (AMD EPYC, Intel Xeon)."]}